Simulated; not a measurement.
{"formula": "SrAuGa", "space_group": "P6_3/mmc", "property": "orbital make-up of the electronic states", "method": {"name": "r²SCAN, with Löwdin's projections of the states", "program": "our DFT code", "known_error": "In our tests on 61 crystals, our DFT code and VASP agreed within 0.05 eV on a centre and 1 point on a share nine times in ten, but another choice of orbitals often changes a share by 10 to 60% of itself, and typically moves a centre by 0.1 eV, or by 0.3 for an early metal's d and 0.7 for a metal's p."}, "notes": ["Our DFT code projects the states on free atoms' orbitals, made orthogonal by Löwdin's method, and our own script averages over energy, so counts and shares are approximate.", "A shell's centre is the mean energy of the middle 80% of its filled states, over all its element's atoms, and its marks are the means around their 10% and 90% points. Its count includes its share of the bonds, so a formally empty shell has one too.", "Energies are from the Fermi level, and states are counted down to −12 eV, or −17 for Ga 4s and Ga 4p. A shell may have gaps between its marks, so its centre is a mean and needn't be a level. Weight in a distant band can pull a mark far out, and the centre too.", "Densities of states are of both spins, and are converged to about 5%, except beside narrow peaks and in dips. Those at the Fermi level are averaged over about 0.1 eV, so beside a steep edge they take in its tail.", "The rest of the states lies in shells that aren't named, such as most elements' outer s, or in no orbital, as between the atoms. Most metals' empty p shells aren't projected on, so their neighbours' counts and shares take in part of that weight.", "The empty d shell of Sr is projected on for the shares, and not for the counts.", "The d shell of Sr is wide enough to take in part of the neighbours' states, so its weight at the Fermi level can be too high.", "These states are calculated without spin–orbit coupling, which would split Au 5d."], "values": {"filled_shells": {"Au 5d": {"electrons_per_atom": 9.7, "centre_eV": -4.83, "lower_mark_eV": -5.5, "upper_mark_eV": -4.1}, "Ga 4s": {"electrons_per_atom": 1.6, "centre_eV": -6.2, "lower_mark_eV": -8.0, "upper_mark_eV": -2.0}, "Ga 4p": {"electrons_per_atom": 2.7, "centre_eV": -2.11, "lower_mark_eV": -5.2, "upper_mark_eV": -0.2}}, "states_at_the_fermi_level_per_eV_per_atom": 0.56, "mean_states_per_eV_per_atom_in_ranges_from_the_fermi_level": {"−1.5 to 0 eV": 0.47, "−0.3 to 0 eV": 0.58, "0 to 0.3 eV": 0.61, "0 to 1.5 eV": 0.52}, "shares_at_the_fermi_level_percent": {"Ga 4p": 58, "Sr 4d": 23, "Au 5d": 6, "Ga 4s": 2, "the rest": 10}, "states_at_the_fermi_level_per_eV_per_atom_of_its_element": {"Sr 4d": 0.4, "Au 5d": 0.098, "Ga 4s": 0.038, "Ga 4p": 0.98}}, "structure": {"cell": {"a": 4.523, "c": 8.554}, "sites": [["Sr", "2a", 0, 0, 0], ["Au", "2c", "1/3", "2/3", 0.25], ["Ga", "2d", "1/3", "2/3", 0.75]], "relaxed_in": "r²SCAN", "starting_structure": "a calculated one from the Alexandria database"}, "ground_state": {"method": "r²SCAN", "program": "our DFT code", "energy_above_hull_meV_per_atom": 27, "magnetic_order": "none"}, "notes_on_the_results": {"notes": ["Within 1.5 eV of the Fermi level the density of states, per eV and atom and averaged over about 0.1 eV, is highest (0.83) at +0.60 eV. It stays above half of that from −1.08 to +0.78 eV. Within 1.5 eV of the Fermi level it is lowest (0.22) at +1.00 eV.", "The remaining notes are on the crystal's structure and ground state.", "The crystal lies 27 meV per atom above another structure of this formula, one from OQMD in space group Imm2."]}, "run_times": {"this_property": ["Our DFT code, r²SCAN single point with density of states, 2 runs (6 atoms, 324 k-points, 2,312-point k-mesh for the density of states): 24 s each on 4 vCPUs (Intel Xeon).", "Of these, the runs added for the analysis of the shells (methods run: r²SCAN) used 96 vCPU-seconds.", "Of these, the runs added for the analysis of the Fermi level (methods run: r²SCAN) used 96 vCPU-seconds.", "A calculation may also rest on runs that weren't added for it."]}}